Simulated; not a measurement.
{"formula": "Y4InSn3", "space_group": "Pmm2", "property": "optical response and colour of a metal", "method": {"name": "r²SCAN", "program": "dft", "known_error": "In our tests on 21 metals, its reflectance near 633 nm missed the measured one by 4 percentage points in the median, but by 19 to 28 in copper, TiN and AuAl₂, and in an earlier test by 38 in VN."}, "notes": ["The spectrum is that of independent particles, without local fields or spin–orbit coupling. The free electrons' damping isn't calculated, but taken as 0.1 eV. The transitions between bands are smeared by 0.1 eV, and their lifetimes, which would smooth peaks and dips, are left out.", "A reflectance is a flat surface's at normal incidence, and the colour is that of its mirror reflection in daylight. They and ε are means over polarisations. The film is free-standing and has that mean ε, and the sunlight is AM1.5G. The sphere is far smaller than the wavelength, and a value for a range is a mean over photon energy. The dip is the lowest clear local minimum from 390 to 750 nm, and its place is only rough.", "The lowest plasmon is taken as the first energy at which ε₁ rises through zero with an ε₂ under 2, or under 5 if that zero is sharp. The strongest peak of energy loss can lie far higher. Over 8 eV ε₁ often grazes zero, so the plasmon can be many eV wide, and another zero could have counted. Its energy hasn't been tested against measurement."], "structure": {"cell": {"a": 4.287, "b": 4.528, "c": 11.421}, "sites": [["Y", "1a", 0, 0, 0], ["Y", "1b", 0, 0.5, 0.4995], ["Y", "1c", 0.5, 0, 0.2712], ["Y", "1d", 0.5, 0.5, 0.7709], ["In", "1a", 0, 0, 0.724], ["Sn", "1b", 0, 0.5, 0.2283], ["Sn", "1c", 0.5, 0, 0.5479], ["Sn", "1d", 0.5, 0.5, 0.0436]], "relaxed_in": "r²SCAN", "starting_structure": "a guess, made by putting other elements into a structure that a learned potential had relaxed, and scaling its cell"}, "values": {"unscreened_plasma_energy_of_free_electrons_eV": 3.29, "least_unscreened_plasma_energy_over_polarisations_eV": 2.07, "polarisation_of_plasmon_and_onset": "along a", "lowest_plasmon_eV": 13.32, "interband_onset_eV": null, "reflectance_percent": {"450 nm": 45, "550 nm": 42, "633 nm": 42, "650 nm": 41}, "permittivity_at_633_nm": {"ε1": 8.5, "ε2": 15}, "dip_in_reflectance": {"wavelength_nm": 690, "reflectance_percent": 40}, "interband_ε2": {"0.5 eV": 27, "0.75 eV": 27, "1 eV": 17, "1.25 eV": 13, "1.5 eV": 13, "2 eV": 15, "3 eV": 13, "5 eV": 10}, "colour_CIELAB": {"L*": 72, "a*": 1, "b*": -1, "C*": 2}, "sunlight_absorbed_by_an_opaque_piece_percent": 53, "daylight_through_a_10_nm_film_percent": 31, "width_of_hyperbolic_range_eV": 0.0, "absorption_of_a_small_sphere_in_water_um2_per_um3": {"400 to 700 nm": 14, "700 to 1350 nm": 7.9}, "mean_interband_ε2_from_800_to_2500_nm": 19}, "ground_state": {"method": "r²SCAN", "program": "dft", "energy_above_hull_meV_per_atom": 19, "magnetic_order": "none"}, "notes_on_the_results": {"notes": ["The free electrons' plasma energy is 3.29 eV (4.7 along a, 2.1 along b and 2.4 along c). The plasmon is given for light polarised along a, where the crystal conducts best. That polarisation's ε₁ first rises through zero at 1.29 eV, but with an ε₂ of 11 that is too damped to count as a plasmon. The lowest zero that is sharp, or has little loss, is the plasmon at 13.32 eV.", "For light polarised along a, the ε₂ of the transitions between bands is already over 1 at 0.3 eV, the lowest energy that is looked at, so no onset is given. A clear window, in which it stays under 1 just above the plasmon, is looked for only where the plasmon lies under 5 eV.", "At 633 nm, by axis, ε is 6.9 + 13i along a, 7.7 + 11i along b and 11 + 20i along c. Depending on the polarisation, it reflects 42% along a, 37% along b and 48% along c, a contrast of 11 points.", "The absorption of a small sphere of it in water has no strong, clear peak between 0.5 and 5 eV, but rises to 51 μm² per μm³ by 5 eV. The sphere's plasmon needs ε₁ near −3.5 and a small ε₂.", "From 3.75 eV to 4.77 eV, ε₁ is negative for one polarisation and positive for another, and that is the widest of several such stretches. But to count as hyperbolic it has to be larger in size than ε₂ in both, and no such range is 0.05 eV wide. Within that stretch it comes nearest at 4.45 eV, where ε is −1.1 + 11i along a, 0.77 + 9.3i along b and 1.4 + 12i along c."]}, "run_times": {"this_property": ["r²SCAN single point with independent-particle optics (8 atoms, 288 k-points, 144-point k-mesh for the optics, 133 bands, k·p interpolation between the k-points): 1.7 min on 4 vCPUs (AMD EPYC)."]}}